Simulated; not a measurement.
{"formula": "ZnGa4As4S", "space_group": "R3m", "property": "point defect", "of": {"defect": "interstitial H"}, "method": {"name": "HSE06 supercell at one k-point, with the atoms held where r²SCAN left them after a search in PBEsol, and corrected for its size", "program": "VASP 6.6.1, with our DFT code for the band gap and the permittivities, and pydefect 0.10.1 for the correction", "known_error": "Hydrogen's levels were 0.09 eV from measured ones on average in eight semiconductors."}, "notes": ["Charges from +1 to −1 were calculated, in a supercell of 70 atoms whose images lie 10.5 Å apart. There, at one mean-value k-point, away from Γ, VASP relaxed twelve defect structures with PBEsol, and then, with r²SCAN, the best at each charge that the defect held. A relaxation stops, often at its first step in the second functional, once it is predicted to gain under 4 meV more in the first or 8 meV in the second, and that gain is counted. One that runs out of steps may have up to 50 meV left. The size correction (after Kumagai and Oba) uses a static permittivity of 12.3 to 12.8 by axis.", "Only its likeliest places were calculated, so a lower one may have been missed. Only the nearest neighbours are listed, so longer bonds may be left out."], "values": {"host_band_gap_eV": 1.42, "stable_charges": [1, -1], "transition_levels": [{"charges": "+1/-1", "above_valence_band_eV": 0.84, "below_conduction_band_eV": 0.58}]}, "structure": {"cell": {"a": 3.977, "c": 48.6}, "sites": [["Zn", "3a", 0, 0, 0], ["Ga", "3a", 0, 0, 0.1994], ["Ga", "3a", 0, 0, 0.3978], ["Ga", "3a", 0, 0, 0.6003], ["Ga", "3a", 0, 0, 0.7985], ["As", "3a", 0, 0, 0.1486], ["As", "3a", 0, 0, 0.5496], ["As", "3a", 0, 0, 0.7477], ["As", "3a", 0, 0, 0.9505], ["S", "3a", 0, 0, 0.3501]], "relaxed_in": "r²SCAN", "starting_structure": "a calculated one, made by putting other elements into a structure from the Materials Project or the Crystallography Open Database and relaxing it with the learned potential PET-OMat"}, "ground_state": {"method": "r²SCAN", "program": "our DFT code", "energy_above_hull_meV_per_atom": 22, "magnetic_order": "none"}, "notes_on_the_results": {"notes": ["VASP then ran HSE06 on three of the defect's structures and on the perfect cell, with the atoms held. Those are the states that were stable in r²SCAN or might become so, and the hybrid hasn't tested any other charge. The valence-band top is the perfect cell's highest level, moved by r²SCAN's step from its k-point to the true top, and the gap of 1.4 eV is HSE06's by our DFT code.", "As the Fermi level rises through the gap, the defect's charge goes from +1 to −1. (+1/−1) lies 0.84 eV above the valence-band top and 0.58 eV below the conduction-band bottom. It takes more than one electron at once (negative U), and there the charge 0 lies 0.58 eV higher by a hydrogen-like estimate.", "Counting from the valence-band top, the study from r²SCAN's energies, in the same gap, has (+1/−1) at 0.70 eV.", "At a charge of +1, it has 1 As at 1.51 Å and 1 Ga at 1.84 Å. At a charge of −1, it has 1 Zn at 1.77 Å and 1 Ga at 1.79 Å.", "The remaining notes are on the crystal's structure and ground state.", "At its size, the gap in r²SCAN is typically 20 to 40% too narrow, by our tests, and can be under half the real one."]}, "run_times": {"this_property": ["Our DFT code, r²SCAN single point (10 atoms, 49 k-points): 7 s on 4 vCPUs (Intel Xeon 6975P-C).", "Our DFT code, HSE06 single point with band energies (10 atoms, 100 k-points, bands at 2 k-points): 1.9 min on 16 vCPUs (AMD EPYC).", "Our DFT code, r²SCAN single point with band energies (10 atoms, 100 k-points, bands at 4 k-points): 11 s on 4 vCPUs (AMD EPYC).", "Our DFT code, r²SCAN DFPT Γ-point phonons, permittivity and Born charges with their ground state (10 atoms, 121 k-points, 484-point k-mesh for the density and further k-points of its own for the field's response): 3.0 min on 16 vCPUs (AMD EPYC).", "pydefect, finite-size charge corrections, 14 runs: 2 to 3 s each on 4 vCPUs, summing to 29 s.", "Its runs, timed or not, include those on the perfect crystal, and the semilocal search for the defect's structures."]}}